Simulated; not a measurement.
{"formula": "Zr3AlO", "space_group": "Cmcm", "property": "electron–phonon coupling and superconductivity", "method": {"name": "Harmonic phonons and their coupling to the electrons by linear response in r²SCAN, without spin–orbit coupling, and then the isotropic Eliashberg equations, with an assumed μ* of 0.13, the conventional value (arXiv:cond-mat/9604124), which we take at the phonons' root mean square energy", "program": "dft", "known_error": "In our tests on 39 superconductors it gave 0.3 to 5.5 times the measured transition temperature, and typically 1.3 times, on 20 its λ was typically 1.5 times the value inferred from experiment, and a few metals that hardly superconduct, or don't, got transitions of up to 12 K."}, "notes": ["The mesh of phonons stands for a supercell 11 Å wide. The electrons' smearing of 0.4 eV, with which the phonons were calculated, can hide a weak charge-density wave. For the sums over the Fermi surface, the phonons and their coupling were interpolated onto a much denser mesh.", "With an eighth of the points on the mesh for the Fermi surface, λ comes out within 1%, and the transition within 0.1 K. The full mesh's density of states is within 3% of the converged one. The phonons' own mesh wasn't refined. At q = (0, 0, 0.5), q = (0, 1, 0), q = (0.5, 0.5, 0) and q = (0.5, 0.5, 0.5) in the reciprocal axes of the cell that is given, where a distortion would double the primitive cell, the phonons are merely interpolated, so an instability there could be missed.", "Our own script gets the gap at 0 K, which is Δ and not 2Δ, from the isotropic transition by Mitrović's fit, the coherence length from that gap, and the penetration depth from λ and the plasma energy, as means over directions for a crystal without defects."], "caution": "Some of these results are doubtful; see the notes after them.", "values": {"electron_phonon_coupling_lambda": 0.41, "lambda_by_the_element_that_moves": {"Zr": 0.31, "Al": 0.06, "O": 0.05}, "three_lowest_branches_share_of_lambda_percent": 19, "most_strongly_coupled_share_of_the_zone_that_gives_half_of_lambda_percent": 38, "superconducting_temperature_K": 0.46, "superconducting_temperature_at_other_mu_star_K": {"0.10": 1.0, "0.16": 0.16}, "superconducting_temperature_anisotropic_K": 0.49, "superconducting_temperature_by_mcmillans_formula_K": 0.54, "superconducting_temperature_by_allen_and_dynes_formula_K": 0.55, "superconducting_gap_meV": 0.07, "london_penetration_depth_nm": 65, "coherence_length_nm": 900, "sommerfeld_coefficient_with_phonon_enhancement_mJ_per_K2_per_mol_of_formula_units": 7.9, "states_of_both_spins_at_fermi_level_per_eV_per_atom": 0.48, "plasma_energy_eV": 3.6, "root_mean_square_fermi_speed_1e6_m_per_s": 0.43, "coupling_weighted_logarithmic_mean_phonon_energy_meV": 21, "coupling_weighted_root_mean_square_phonon_energy_meV": 26, "lambda_times_mean_square_phonon_energy_meV2": 280, "phonon_energy_below_which_half_of_lambda_lies_meV": 20, "highest_phonon_energy_meV": 52}, "structure": {"cell": {"a": 3.388, "b": 11.424, "c": 8.91}, "sites": [["Zr", "4c", 0, 0.0462, 0.25], ["Zr", "8f", 0, 0.3673, 0.046], ["Al", "4c", 0, 0.7447, 0.25], ["O", "4a", 0, 0, 0]], "relaxed_in": "r²SCAN", "starting_structure": "a calculated one from the Alexandria database"}, "ground_state": {"method": "r²SCAN", "program": "dft", "energy_above_hull_meV_per_atom": 3, "magnetic_order": "none"}, "notes_on_the_results": {"notes": ["The anisotropic transition temperature is from equations that let the gap vary over the Fermi surface, and follow the density of states away from the Fermi level. At a quarter of that temperature, the middle 90% of the states at the Fermi level have gaps of 0.057 to 0.088 meV, a spread of 42% of their mean. With a transition under 1 K, that spread is unsure, and isn't among the values."]}, "run_times": {"this_property": ["r²SCAN single point, 2 runs (10 atoms): 4 s (81 k-points) and 21 s (576 k-points) on 4 vCPUs (Intel Xeon).", "r²SCAN relaxation (10 atoms, 288 k-points, 4 steps): 47 s on 4 vCPUs (Intel Xeon Platinum 8375C).", "r²SCAN DFPT electron–phonon coupling with its ground state, Boltzmann resistivity and Eliashberg equations (10 atoms, 270 k-points, 10-point q-mesh, 5,120-point fine k- and q-mesh): 33 min on 60 vCPUs (AMD EPYC).", "Together these used 33 vCPU-hours."]}}